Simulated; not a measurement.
{"formula": "RbFeScS3", "space_group": "Cmcm", "property": "band gap", "method": {"name": "HSE06, without phonons or spin–orbit coupling", "program": "dft", "known_error": "In our tests on 44 magnetic insulators of 3d metals, HSE06 missed the measured gap, mostly an edge of absorption, by 0.7 eV on average, and was usually too wide."}, "notes": ["Whether the gap is direct is judged in the zone of the magnetic cell, which is twice as large as the crystal's primitive cell and folds its bands.", "HSE06 can open a false gap in a magnetic chalcogenide, pnictide or intermetallic compound of V, Cr, Fe, Co or Ni that is really a metal, or make a real gap far too wide: in one of our tests three times the measured one.", "The remaining notes are on the crystal's structure and ground state.", "r²SCAN's large moments can open a gap in a chalcogenide or pnictide of Fe, Co or Ni that is really a metal, as FeSe is, though a real gap may also be over twice as wide.", "r²SCAN can choose the wrong magnetic order, or give one to a crystal that really has none.", "r²SCAN puts the magnetic metals Cr, Fe and Co too low in energy beside many of their compounds, so this crystal's energy above the hull may be too high."], "values": {"band_gap_eV": 1.8, "gap_type": "direct", "least_direct_gap_eV": 1.8}, "structure": {"cell": {"a": 3.829, "b": 14.859, "c": 9.937}, "sites": [["Rb", "4c", 0, 0.2561, 0.25], ["Fe", "4c", 0, 0.529, 0.25], ["Sc", "4a", 0, 0, 0], ["S", "4c", 0, 0.941, 0.25], ["S", "8f", 0, 0.3868, 0.5577]], "relaxed_in": "r²SCAN", "starting_structure": "a calculated one from the Alexandria database"}, "ground_state": {"method": "r²SCAN", "program": "dft", "energy_above_hull_meV_per_atom": 20, "band_gap_eV": 0.07, "magnetic_order": "antiferromagnetic"}, "run_times": {"this_property": ["HSE06 single point with band energies (24 atoms, 20 k-points, bands at 6 k-points, spin-polarised): 77 s on 32 vCPUs (Intel Xeon)."]}}